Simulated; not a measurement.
{"series": "Guests in place of Mo at 0.6 and 4.1 Å in Mo₃Si(110)", "what_changes": "the guest", "about": "These values are gathered from the members' own records, and the series may have further members that aren't given here. A pair of members is compared in the methods that have both. The methods disagree on it if two put it in opposite orders, each by more than any stated margin, and it's otherwise too close to tell if one is within that margin. Signs are counted likewise. A percentage is null where the mean size is within the margin. Agreement between methods doesn't show that they're right.", "quantities": [{"quantity": "the formation energy at the inner site, in eV", "methods_and_checks": ["Plane-wave PAW DFT in VASP 6.6.1, with its usual datasets at 450 eV. rev-vdW-DF2 made the structures, from the proposals of the learned potential PET-MAD. RPBE, BEEF-vdW and r²SCAN+rVV10 are single points on those, with all lengths scaled to each one's own lattice. The face is an ideal one, in a small cell with no other defect, and energies are electronic unless they say otherwise. The outer site is that element's outermost, and the inner one the deepest that was calculated on the same sublattice, each with its depth under the face's outermost atoms. B, C, N, O, P, S, the halogens, Ga, As, In and Sb are counted from their hydrides less H2, H from H2, Mn from its free atom, and the rest from their solids. Our check against measurements, mostly quoted ones, had only lone atoms in pure metals, with no halogen and only two on a lattice site. It added the interstitials' zero-point energies. For the deepest H's energy against the enthalpy of solution in the bulk, in 14 cases (H), rev-vdW-DF2 was off by a mean 0.11 eV (24% of their mean size), and by 21% in the changes between them, which met our mark. The first figure is 42% in RPBE, 52% in BEEF-vdW and 23% in r²SCAN+rVV10. For the face's state against the deepest, beside the enthalpy of segregation, in 15 cases (C, S, Si and H), rev-vdW-DF2 was off by a mean 0.29 eV (23% of their mean size), and by 56% in the changes between them, which missed our mark. The first figure is 25% in RPBE, 25% in BEEF-vdW and 30% in r²SCAN+rVV10. Those on a lattice site were off by 0.70 eV (50%) and 0.75 eV (79%), against measurements that we had marked beforehand as weak."], "members": [{"member": "H", "note": "At 0.6 Å the guest lies 1.6 Å off the site, at the side of the vacancy, whose own cost these energies include. At 4.1 Å the guest lies 1.3 Å off the site, at the side of the vacancy, whose own cost these energies include.", "rev-vdW-DF2": 2.08, "RPBE": 2.13, "BEEF-vdW": 2.32, "r²SCAN+rVV10": 2.24}, {"member": "C", "note": "At 0.6 Å the guest lies 1.2 Å off the site, beside or over the vacancy, rather than in it. At 4.1 Å the guest lies 1.0 Å off the site, beside or over the vacancy, rather than in it. The state at 2.4 Å has one of the film's atoms 1.3 Å off its site, so its energy includes that rearrangement.", "rev-vdW-DF2": 4.04, "RPBE": 4.47, "BEEF-vdW": 4.27, "r²SCAN+rVV10": 4.53}, {"member": "O", "note": "At 0.6 Å the guest lies 1.5 Å off the site, beside or over the vacancy, rather than in it. At 4.1 Å the guest lies 1.3 Å off the site, beside or over the vacancy, rather than in it. The state at 0.6 Å isn't the lowest that was found. A structure with the guest over 2.4 Å from the site lies 0.88 eV lower, in rev-vdW-DF2 on the structures' mesh, and such structures weren't sought for themselves. The state at 1.5 Å isn't the lowest that was found. A structure with the guest over 2.4 Å from the site lies 0.28 eV lower, in rev-vdW-DF2 on the structures' mesh, and such structures weren't sought for themselves.", "rev-vdW-DF2": 2.7, "RPBE": 3.19, "BEEF-vdW": 3.0, "r²SCAN+rVV10": 2.95}, {"member": "F", "note": "At 0.6 Å the guest lies 1.7 Å off the site, beside or over the vacancy, rather than in it. The state at 0.6 Å isn't the lowest that was found. A structure with the guest over 2.4 Å from the site lies 0.98 eV lower, in rev-vdW-DF2 on the structures' mesh, and such structures weren't sought for themselves. The state at 1.5 Å isn't the lowest that was found. A structure with the guest over 2.4 Å from the site lies 0.59 eV lower, in rev-vdW-DF2 on the structures' mesh, and such structures weren't sought for themselves.", "rev-vdW-DF2": 3.23, "RPBE": 3.73, "BEEF-vdW": 3.46, "r²SCAN+rVV10": 3.49}, {"member": "Al"}, {"member": "Si", "rev-vdW-DF2": 1.06, "RPBE": 1.01, "BEEF-vdW": 1.04, "r²SCAN+rVV10": 1.16}, {"member": "P", "note": "At 0.6 Å the guest lies 2.3 Å off the site, beside or over the vacancy, rather than in it.", "r²SCAN+rVV10": 1.0}, {"member": "S", "note": "At 0.6 Å the guest lies 1.1 Å off the site, beside or over the vacancy, rather than in it. The state at 0.6 Å isn't the lowest that was found. A structure with the guest over 2.4 Å from the site lies 0.54 eV lower, in rev-vdW-DF2 on the structures' mesh, and such structures weren't sought for themselves.", "rev-vdW-DF2": 1.52, "RPBE": 2.18, "BEEF-vdW": 1.89, "r²SCAN+rVV10": 1.95}, {"member": "Cl", "note": "At 0.6 Å the guest lies 1.9 Å off the site, beside or over the vacancy, rather than in it. The state at 0.6 Å isn't the lowest that was found. A structure with the guest over 2.4 Å from the site lies 0.60 eV lower, in rev-vdW-DF2 on the structures' mesh, and such structures weren't sought for themselves. The state at 1.5 Å isn't the lowest that was found. A structure with the guest over 2.4 Å from the site lies 0.71 eV lower, in rev-vdW-DF2 on the structures' mesh, and such structures weren't sought for themselves. The state at 2.4 Å isn't the lowest that was found. A structure with one of the film's atoms moved by over 1.5 Å lies 1.25 eV lower, in rev-vdW-DF2 on the structures' mesh, and such structures weren't sought for themselves.", "rev-vdW-DF2": 4.09, "RPBE": 4.83, "BEEF-vdW": 4.57, "r²SCAN+rVV10": 4.63}, {"member": "Sc", "BEEF-vdW": -0.01, "r²SCAN+rVV10": 0.01}, {"member": "Ti"}, {"member": "Ni", "rev-vdW-DF2": 1.12, "RPBE": 1.09, "BEEF-vdW": 1.12, "r²SCAN+rVV10": 1.29}, {"member": "Cu", "rev-vdW-DF2": 1.73, "RPBE": 1.7, "BEEF-vdW": 1.75, "r²SCAN+rVV10": 1.85}, {"member": "Zn", "rev-vdW-DF2": 1.67, "RPBE": 1.67, "BEEF-vdW": 1.7, "r²SCAN+rVV10": 1.72}, {"member": "Ga", "rev-vdW-DF2": 0.0, "r²SCAN+rVV10": -0.03}, {"member": "Ge", "rev-vdW-DF2": 1.69, "RPBE": 1.69, "BEEF-vdW": 1.73, "r²SCAN+rVV10": 1.82}, {"member": "As", "note": "At 0.6 Å the guest lies 2.3 Å off the site, beside or over the vacancy, rather than in it."}, {"member": "Br", "note": "At 0.6 Å the guest lies 2.0 Å off the site, beside or over the vacancy, rather than in it. The state at 0.6 Å isn't the lowest that was found. A structure with the guest over 2.4 Å from the site lies 0.55 eV lower, in rev-vdW-DF2 on the structures' mesh, and such structures weren't sought for themselves. The state at 1.5 Å isn't the lowest that was found. A structure with the guest over 2.4 Å from the site lies 0.66 eV lower, in rev-vdW-DF2 on the structures' mesh, and such structures weren't sought for themselves. The state at 2.4 Å isn't the lowest that was found. A structure with one of the film's atoms moved by over 1.5 Å lies 1.83 eV lower, in rev-vdW-DF2 on the structures' mesh, and such structures weren't sought for themselves.", "rev-vdW-DF2": 4.49, "RPBE": 5.21, "BEEF-vdW": 4.95, "r²SCAN+rVV10": 5.1}, {"member": "Ru"}, {"member": "Rh"}, {"member": "Pd", "rev-vdW-DF2": 1.25, "RPBE": 1.27, "BEEF-vdW": 1.35, "r²SCAN+rVV10": 1.4}, {"member": "Ag", "rev-vdW-DF2": 2.73, "RPBE": 2.81, "BEEF-vdW": 2.9, "r²SCAN+rVV10": 2.97}, {"member": "In"}, {"member": "Sn", "note": "The state at 2.4 Å isn't the lowest that was found. A structure with one of the film's atoms moved by over 1.5 Å lies 0.53 eV lower, in rev-vdW-DF2 on the structures' mesh, and such structures weren't sought for themselves.", "rev-vdW-DF2": 2.85, "RPBE": 2.91, "BEEF-vdW": 2.9, "r²SCAN+rVV10": 2.95}, {"member": "Sb", "note": "At 0.6 Å the guest lies 2.4 Å off the site, beside or over the vacancy, rather than in it. The state at 2.4 Å isn't the lowest that was found. A structure with one of the film's atoms moved by over 1.5 Å lies 1.20 eV lower, in rev-vdW-DF2 on the structures' mesh, and such structures weren't sought for themselves.", "rev-vdW-DF2": 1.57, "RPBE": 2.01, "BEEF-vdW": 1.66, "r²SCAN+rVV10": 1.81}, {"member": "I", "note": "At 0.6 Å the guest lies 2.2 Å off the site, beside or over the vacancy, rather than in it. The state at 0.6 Å isn't the lowest that was found. A structure with the guest over 2.4 Å from the site lies 0.52 eV lower, in rev-vdW-DF2 on the structures' mesh, and such structures weren't sought for themselves. The state at 1.5 Å isn't the lowest that was found. A structure with the guest over 2.4 Å from the site lies 0.64 eV lower, in rev-vdW-DF2 on the structures' mesh, and such structures weren't sought for themselves.", "rev-vdW-DF2": 4.97, "RPBE": 5.65, "BEEF-vdW": 5.3, "r²SCAN+rVV10": 5.61}, {"member": "Hf", "RPBE": -0.04, "BEEF-vdW": -0.08}, {"member": "Ta"}, {"member": "W"}, {"member": "Ir"}, {"member": "Pt", "rev-vdW-DF2": 1.08, "RPBE": 1.06, "BEEF-vdW": 1.14, "r²SCAN+rVV10": 1.16}]}, {"quantity": "the energy at the outer site over that at the inner, in eV", "methods_and_checks": ["Plane-wave PAW DFT in VASP 6.6.1, with its usual datasets at 450 eV. rev-vdW-DF2 made the structures, from the proposals of the learned potential PET-MAD. RPBE, BEEF-vdW and r²SCAN+rVV10 are single points on those, with all lengths scaled to each one's own lattice. The face is an ideal one, in a small cell with no other defect, and energies are electronic unless they say otherwise. The outer site is that element's outermost, and the inner one the deepest that was calculated on the same sublattice, each with its depth under the face's outermost atoms. B, C, N, O, P, S, the halogens, Ga, As, In and Sb are counted from their hydrides less H2, H from H2, Mn from its free atom, and the rest from their solids. Our check against measurements, mostly quoted ones, had only lone atoms in pure metals, with no halogen and only two on a lattice site. It added the interstitials' zero-point energies. For the deepest H's energy against the enthalpy of solution in the bulk, in 14 cases (H), rev-vdW-DF2 was off by a mean 0.11 eV (24% of their mean size), and by 21% in the changes between them, which met our mark. The first figure is 42% in RPBE, 52% in BEEF-vdW and 23% in r²SCAN+rVV10. For the face's state against the deepest, beside the enthalpy of segregation, in 15 cases (C, S, Si and H), rev-vdW-DF2 was off by a mean 0.29 eV (23% of their mean size), and by 56% in the changes between them, which missed our mark. The first figure is 25% in RPBE, 25% in BEEF-vdW and 30% in r²SCAN+rVV10. Those on a lattice site were off by 0.70 eV (50%) and 0.75 eV (79%), against measurements that we had marked beforehand as weak."], "members": [{"member": "H", "note": "At 0.6 Å the guest lies 1.6 Å off the site, at the side of the vacancy, whose own cost these energies include. At 4.1 Å the guest lies 1.3 Å off the site, at the side of the vacancy, whose own cost these energies include.", "rev-vdW-DF2": -0.55, "BEEF-vdW": -0.55, "r²SCAN+rVV10": -0.53}, {"member": "C", "note": "At 0.6 Å the guest lies 1.2 Å off the site, beside or over the vacancy, rather than in it. At 4.1 Å the guest lies 1.0 Å off the site, beside or over the vacancy, rather than in it. The state at 2.4 Å has one of the film's atoms 1.3 Å off its site, so its energy includes that rearrangement.", "rev-vdW-DF2": -0.18, "RPBE": -0.13, "BEEF-vdW": -0.19, "r²SCAN+rVV10": -0.13}, {"member": "O", "note": "At 0.6 Å the guest lies 1.5 Å off the site, beside or over the vacancy, rather than in it. At 4.1 Å the guest lies 1.3 Å off the site, beside or over the vacancy, rather than in it. The state at 0.6 Å isn't the lowest that was found. A structure with the guest over 2.4 Å from the site lies 0.88 eV lower, in rev-vdW-DF2 on the structures' mesh, and such structures weren't sought for themselves. The state at 1.5 Å isn't the lowest that was found. A structure with the guest over 2.4 Å from the site lies 0.28 eV lower, in rev-vdW-DF2 on the structures' mesh, and such structures weren't sought for themselves.", "rev-vdW-DF2": -0.92, "RPBE": -0.9, "BEEF-vdW": -0.97, "r²SCAN+rVV10": -0.79}, {"member": "F", "note": "At 0.6 Å the guest lies 1.7 Å off the site, beside or over the vacancy, rather than in it. The state at 0.6 Å isn't the lowest that was found. A structure with the guest over 2.4 Å from the site lies 0.98 eV lower, in rev-vdW-DF2 on the structures' mesh, and such structures weren't sought for themselves. The state at 1.5 Å isn't the lowest that was found. A structure with the guest over 2.4 Å from the site lies 0.59 eV lower, in rev-vdW-DF2 on the structures' mesh, and such structures weren't sought for themselves.", "rev-vdW-DF2": -1.76, "RPBE": -1.85, "BEEF-vdW": -1.83, "r²SCAN+rVV10": -1.86}, {"member": "Al", "RPBE": -0.44, "BEEF-vdW": -0.46, "r²SCAN+rVV10": -0.52}, {"member": "Si", "RPBE": -0.04, "BEEF-vdW": -0.05, "r²SCAN+rVV10": -0.09}, {"member": "P", "note": "At 0.6 Å the guest lies 2.3 Å off the site, beside or over the vacancy, rather than in it.", "rev-vdW-DF2": -0.28, "RPBE": -0.26, "BEEF-vdW": -0.23, "r²SCAN+rVV10": -0.32}, {"member": "S", "note": "At 0.6 Å the guest lies 1.1 Å off the site, beside or over the vacancy, rather than in it. The state at 0.6 Å isn't the lowest that was found. A structure with the guest over 2.4 Å from the site lies 0.54 eV lower, in rev-vdW-DF2 on the structures' mesh, and such structures weren't sought for themselves.", "rev-vdW-DF2": -0.79, "RPBE": -0.8, "BEEF-vdW": -0.84, "r²SCAN+rVV10": -0.8}, {"member": "Cl", "note": "At 0.6 Å the guest lies 1.9 Å off the site, beside or over the vacancy, rather than in it. The state at 0.6 Å isn't the lowest that was found. A structure with the guest over 2.4 Å from the site lies 0.60 eV lower, in rev-vdW-DF2 on the structures' mesh, and such structures weren't sought for themselves. The state at 1.5 Å isn't the lowest that was found. A structure with the guest over 2.4 Å from the site lies 0.71 eV lower, in rev-vdW-DF2 on the structures' mesh, and such structures weren't sought for themselves. The state at 2.4 Å isn't the lowest that was found. A structure with one of the film's atoms moved by over 1.5 Å lies 1.25 eV lower, in rev-vdW-DF2 on the structures' mesh, and such structures weren't sought for themselves.", "rev-vdW-DF2": -2.9, "RPBE": -3.04, "BEEF-vdW": -3.07, "r²SCAN+rVV10": -3.15}, {"member": "Sc", "rev-vdW-DF2": -1.26, "RPBE": -1.31, "BEEF-vdW": -1.26, "r²SCAN+rVV10": -1.41}, {"member": "Ti", "rev-vdW-DF2": -0.26, "RPBE": -0.27, "BEEF-vdW": -0.25, "r²SCAN+rVV10": -0.3}, {"member": "Ni", "rev-vdW-DF2": -0.7, "r²SCAN+rVV10": -0.68}, {"member": "Cu", "rev-vdW-DF2": -0.92, "RPBE": -0.88, "BEEF-vdW": -0.92, "r²SCAN+rVV10": -0.88}, {"member": "Zn", "rev-vdW-DF2": -1.01, "RPBE": -0.96, "BEEF-vdW": -1.0, "r²SCAN+rVV10": -0.96}, {"member": "Ga", "rev-vdW-DF2": -0.83, "BEEF-vdW": -0.79}, {"member": "Ge", "RPBE": -0.63}, {"member": "As", "note": "At 0.6 Å the guest lies 2.3 Å off the site, beside or over the vacancy, rather than in it.", "rev-vdW-DF2": -1.2, "RPBE": -1.17, "BEEF-vdW": -1.16, "r²SCAN+rVV10": -1.27}, {"member": "Br", "note": "At 0.6 Å the guest lies 2.0 Å off the site, beside or over the vacancy, rather than in it. The state at 0.6 Å isn't the lowest that was found. A structure with the guest over 2.4 Å from the site lies 0.55 eV lower, in rev-vdW-DF2 on the structures' mesh, and such structures weren't sought for themselves. The state at 1.5 Å isn't the lowest that was found. A structure with the guest over 2.4 Å from the site lies 0.66 eV lower, in rev-vdW-DF2 on the structures' mesh, and such structures weren't sought for themselves. The state at 2.4 Å isn't the lowest that was found. A structure with one of the film's atoms moved by over 1.5 Å lies 1.83 eV lower, in rev-vdW-DF2 on the structures' mesh, and such structures weren't sought for themselves.", "rev-vdW-DF2": -3.55, "RPBE": -3.65, "BEEF-vdW": -3.69, "r²SCAN+rVV10": -3.86}, {"member": "Ru", "rev-vdW-DF2": -0.34, "RPBE": -0.32, "r²SCAN+rVV10": -0.3}, {"member": "Rh", "RPBE": -0.84, "BEEF-vdW": -0.88}, {"member": "Pd", "rev-vdW-DF2": -1.41, "RPBE": -1.41, "BEEF-vdW": -1.45, "r²SCAN+rVV10": -1.43}, {"member": "Ag", "rev-vdW-DF2": -1.96, "RPBE": -2.0, "BEEF-vdW": -2.04, "r²SCAN+rVV10": -2.01}, {"member": "In", "rev-vdW-DF2": -2.13, "RPBE": -2.07, "BEEF-vdW": -2.1, "r²SCAN+rVV10": -2.11}, {"member": "Sn", "note": "The state at 2.4 Å isn't the lowest that was found. A structure with one of the film's atoms moved by over 1.5 Å lies 0.53 eV lower, in rev-vdW-DF2 on the structures' mesh, and such structures weren't sought for themselves.", "rev-vdW-DF2": -2.03, "RPBE": -1.91, "BEEF-vdW": -1.96, "r²SCAN+rVV10": -1.9}, {"member": "Sb", "note": "At 0.6 Å the guest lies 2.4 Å off the site, beside or over the vacancy, rather than in it. The state at 2.4 Å isn't the lowest that was found. A structure with one of the film's atoms moved by over 1.5 Å lies 1.20 eV lower, in rev-vdW-DF2 on the structures' mesh, and such structures weren't sought for themselves.", "rev-vdW-DF2": -2.5, "RPBE": -2.41, "BEEF-vdW": -2.38, "r²SCAN+rVV10": -2.55}, {"member": "I", "note": "At 0.6 Å the guest lies 2.2 Å off the site, beside or over the vacancy, rather than in it. The state at 0.6 Å isn't the lowest that was found. A structure with the guest over 2.4 Å from the site lies 0.52 eV lower, in rev-vdW-DF2 on the structures' mesh, and such structures weren't sought for themselves. The state at 1.5 Å isn't the lowest that was found. A structure with the guest over 2.4 Å from the site lies 0.64 eV lower, in rev-vdW-DF2 on the structures' mesh, and such structures weren't sought for themselves.", "rev-vdW-DF2": -4.23, "RPBE": -4.24, "BEEF-vdW": -4.22, "r²SCAN+rVV10": -4.57}, {"member": "Hf", "rev-vdW-DF2": -0.97, "RPBE": -1.01, "BEEF-vdW": -0.97, "r²SCAN+rVV10": -1.05}, {"member": "Ta", "rev-vdW-DF2": -0.29, "RPBE": -0.3, "BEEF-vdW": -0.28}, {"member": "W", "rev-vdW-DF2": 0.04, "RPBE": 0.05, "BEEF-vdW": 0.05, "r²SCAN+rVV10": 0.05}, {"member": "Ir", "rev-vdW-DF2": -0.79, "BEEF-vdW": -0.8, "r²SCAN+rVV10": -0.79}, {"member": "Pt", "rev-vdW-DF2": -1.41, "RPBE": -1.4, "BEEF-vdW": -1.44, "r²SCAN+rVV10": -1.43}]}]}